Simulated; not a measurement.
{"formula": "KFe(SO5)(SO4)", "space_group": "P2_1/m", "property": "relaxed structure and formation energy", "method": {"name": "r²SCAN+U (U = 2.5 eV on Fe)", "program": "dft", "known_error": "On oxides and halides with a U in our tests, it missed measured formation enthalpies by 0.03 eV per atom and volumes by 1% on average. Its competing phases and elements may have used any of our builds. Put on one zero, their energies agreed within 0.13 meV per atom in nine of ten, but about one magnetic run in fifty ended in another state."}, "notes": ["A learned potential took the relaxation's first steps, and DFT finished it. No distortion of lower symmetry was looked for, except any that an order of spins or orbitals brings, so the crystal may be unstable against one.", "The hull is built from a list of measured and predicted phases of these elements, in the same method. Most of those were relaxed by a learned potential and then loosely by DFT, which in a few left the potential's cell as it was.", "The energies of the metals with a U, and of O₂, F₂ and Cl₂, each have a shift that is fitted to measured formation enthalpies.", "A label such as S1 counts that element's sites, in the structure's order.", "The formation energy is relative to bcc K, Fe's fitted energy, orthorhombic S₈ and O₂'s fitted energy.", "Its gap is called direct or indirect in the zone of the magnetic cell, which is twice as large as the crystal's primitive cell and folds its bands.", "In our tests on oxides, the gap in r²SCAN with a U missed measured ones by 0.5 eV on average, and was about as often too wide as too narrow.", "r²SCAN+U can choose the wrong magnetic order, or give one to a crystal that really has none."], "values": {"formation_energy_eV_per_atom": -1.529, "energy_above_hull_meV_per_atom": 124, "band_gap_eV": 1.65, "gap_is_direct": true, "least_direct_gap_eV": 1.65, "density_g_per_cm3": 2.74, "volume_Å3_per_atom": 14.13, "magnetic_order": "antiferromagnetic", "kind_of_order_is_decided_in_this_method": true, "net_moment_μB_per_formula_unit": 0.0, "dimensions_of_bonding": 3, "is_polar": false, "nearest_neighbours_Å": {"O–O": 1.44, "S–O": 1.44, "Fe–O": 1.9, "K–O": 2.66}, "neighbours": {"K": "10 O at 2.66 to 3.21 Å [1 more O at 3.61 Å]", "Fe": "6 O at 1.90 to 2.10 Å [FeO₆ octahedron, uneven bonds, angles 82 to 95°; 1 more O at 2.73 Å]", "S1 and S2": "4 O at 1.44 to 1.60 Å", "O1": "1 S at 1.44 Å and 2 K at 2.94 Å", "O2": "1 O at 1.44 Å, 1 S at 1.60 Å (O–O–S 110°) and 1 K at 2.91 Å", "O3": "1 O at 1.44 Å and 1 Fe at 1.90 Å (O–O–Fe 109°)", "O4": "1 S at 1.47 Å and 1 Fe at 2.01 Å (S–O–Fe 151°)", "O5": "1 S at 1.45 Å and 3 K (1 at 2.66 and 2 at 3.21 Å)", "O6 and O7": "1 S at 1.46 to 1.49 Å, 1 Fe at 2.00 to 2.10 Å (S–O–Fe 140 to 152°) and 1 K at 2.83 to 3.09 Å"}, "shortest_distances_of_other_pairs_Å": {"K–S": 3.56, "K–Fe": 3.84}, "lowest_mixture_of_other_formulas": [{"formula": "KFe(SO4)2", "space_group": "C2/m", "share_of_atoms": 0.923, "formation_energy_eV_per_atom": -1.791}, {"formula": "O2", "share_of_atoms": 0.077}], "energy_above_that_mixture_meV_per_atom": 124}, "structure": {"cell": {"a": 8.109, "b": 5.194, "c": 8.725, "beta": 91.18}, "sites": [["K", "2e", 0.0307, 0.25, 0.227], ["Fe", "2e", 0.5041, 0.25, 0.2428], ["S", "2e", 0.2357, 0.25, 0.6503], ["S", "2e", 0.6929, 0.25, 0.9021], ["O", "2e", 0.0583, 0.25, 0.641], ["O", "2e", 0.2793, 0.25, 0.4721], ["O", "2e", 0.4549, 0.25, 0.4552], ["O", "2e", 0.5672, 0.25, 0.0213], ["O", "2e", 0.8608, 0.25, 0.9625], ["O", "4f", 0.3043, 0.0168, 0.7198], ["O", "4f", 0.3323, 0.5183, 0.1969]], "relaxed_in": "r²SCAN+U (U = 2.5 eV on Fe)", "before_relaxation": {"source": "a calculated one from the Alexandria database", "space_group": "P2_1/m", "cell": {"a": 8.348, "b": 5.226, "c": 8.939, "beta": 91.39}, "sites": [["K", "2e", 0.0323, 0.25, 0.224], ["Fe", "2e", 0.5007, 0.25, 0.2399], ["S", "2e", 0.2427, 0.25, 0.6493], ["S", "2e", 0.694, 0.25, 0.9074], ["O", "2e", 0.069, 0.25, 0.6452], ["O", "2e", 0.2771, 0.25, 0.4703], ["O", "2e", 0.4486, 0.25, 0.4483], ["O", "2e", 0.5731, 0.25, 0.026], ["O", "2e", 0.8591, 0.25, 0.9648], ["O", "4f", 0.3124, 0.0166, 0.7145], ["O", "4f", 0.332, 0.518, 0.1896]]}}, "notes_on_the_results": {"notes": ["Through its 6 O, Fe shares corners with 5 S. Through its 4 O, S1 shares corners with 2 Fe. Through its 4 O, S2 shares corners with 3 Fe. That count leaves out K.", "Another structure of this formula, one from the Materials Project in space group P2_1/m too but with its atoms arranged differently, lies 79 meV per atom above the crystal.", "Occupations of the d shells' natural orbitals, out of 1 for each spin, with U = 2.5 eV on Fe: Fe, majority 1.00 × 2, 0.99 × 3 and minority 0.25, 0.24, 0.16, 0.07, 0.05."]}, "run_times": {"relaxation_and_ground_state": ["The learned potential PET-OMat, first guess at the structure, which DFT may not use (26 atoms): 11 s on 4 vCPUs (Intel Xeon).", "r²SCAN+U single point, 6 runs (26 atoms): from 11 s (18 k-points, light settings) to 44 s (24 k-points, spin-polarised) on 4 vCPUs (Intel Xeon), summing to 2.7 min.", "r²SCAN+U single point, 12 runs (spin-polarised): from 7 s (52 atoms, 8 k-points, light settings) to 1.8 min (52 atoms, 60 k-points) on 16 vCPUs, summing to 4.9 min.", "r²SCAN+U relaxation, 2 runs (26 atoms, spin-polarised): 20 s (24 k-points, 10 steps) and 59 s (54 k-points, 9 steps) on 16 vCPUs.", "r²SCAN+U search for the lowest filling of the orbitals (26 atoms, 12 k-points, spin-polarised, light settings): 75 s on 4 vCPUs (Intel Xeon).", "r²SCAN+U single point with band energies, 2 runs (52 atoms, 60 k-points, spin-polarised): 71 s (bands at 29 k-points) and 2.1 min (bands at 83 k-points) on 16 vCPUs.", "Together these used 2.8 vCPU-hours."]}}